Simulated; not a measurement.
{"formula": "InAl2SnS6", "space_group": "C2/c", "property": "plasma frequency and Fermi velocity", "method": {"name": "r²SCAN", "program": "The DFT code and BoltzTraP2 26.3.1", "known_error": "In our tests on 28 metals, its plasma frequencies missed the measured ones by 13% in the median and were mostly too high, most of all in the magnets Fe and FeSn, at 1.7 and 2.6 times the measured."}, "notes": ["BoltzTraP2 interpolated the bands from 7578 irreducible k-points. The sums over the Fermi surface are at 300 K, without spin–orbit coupling. The plasma frequency is Drude's, unscreened. All electrons are taken to have one mean free path λ, which isn't calculated. Correlations that make electrons heavier are left out."], "caution": "Some of these results are doubtful; see the notes after them.", "values": {"plasma_frequency_eV": 1.12, "rms_fermi_velocity_1e5_m_per_s": 2.29, "resistivity_times_mean_free_path_1e-16_ohm_m2": 95.9, "lowest_plasma_frequency_eV": 0.61, "highest_plasma_frequency_eV": 1.64, "resistivity_times_mean_free_path_along_best_axis_1e-16_ohm_m2": 46.8, "resistivity_times_mean_free_path_along_worst_axis_1e-16_ohm_m2": 288}, "structure": {"cell": {"a": 12.193, "b": 11.488, "c": 6.459, "beta": 102.06}, "sites": [["In", "4e", 0, 0.2204, 0.25], ["Al", "8f", 0.1887, 0.0876, 0.8016], ["Sn", "4e", 0, 0.6012, 0.25], ["S", "8f", 0.1206, 0.4055, 0.1427], ["S", "8f", 0.1301, 0.2489, 0.6152], ["S", "8f", 0.1344, 0.0748, 0.1143]], "relaxed_in": "r²SCAN", "starting_structure": "a calculated one from the Alexandria database"}, "ground_state": {"method": "r²SCAN", "program": "dft", "energy_above_hull_meV_per_atom": 77, "magnetic_order": "none"}, "notes_on_the_results": {"notes": ["The plasma frequency is 1.64 eV at 17° from the normal to the bc plane, 0.84 along b and 0.61 at 17° from c, with a root mean square of 1.12. On their own k-mesh, these sums have 0.20 states per eV and atom at the Fermi level.", "The resistivity times λ is 46.8 × 10⁻¹⁶ Ω m² at 17° from the normal to the bc plane, 155 along b and 288 at 17° from c, with a harmonic mean of 95.9.", "In this method it has few carriers, whose number rests on a slight overlap of the bands, so these figures are only rough."]}, "run_times": {"this_property": ["r²SCAN single point with band energies, 16 runs (20 atoms, 120 k-points): from 13 s (bands at 60 k-points) to 1.7 min (bands at 1,371 k-points) on 16 vCPUs (AMD EPYC), summing to 16 min.", "BoltzTraP2, band interpolation and Boltzmann transport, 5 runs (20 atoms, 2 bands): from 3 s (60 irreducible k-points) to 54 s (2,743 irreducible k-points) on 4 vCPUs (AMD EPYC), summing to 67 s.", "BoltzTraP2, band interpolation and Boltzmann transport (20 atoms, 2 bands, 7,578 irreducible k-points): 5.4 min on 32 vCPUs (AMD EPYC).", "Together these used 7.2 vCPU-hours."]}}